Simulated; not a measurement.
{"material": "amorphous PTaO₅ on 4H-SiC", "family": "amorphous insulators on GaN and silicon carbide", "design": {"channel": "4H-SiC", "host": "P", "guest": "Ta", "share": 0.5, "nitrogen": 0}, "what": "one periodic stack of amorphous PTaO₅ and 4H-SiC(0001), with two interfaces", "formula": "Ta14C120H24O82P14Si120", "method": "Quenched from the melt with the learned potential PET-MAD, and partly relaxed in r²SCAN with the channel's inner planes held. The barriers use this stack's line-up, HSE06 edges for the channel, and dielectric-dependent PBE0 edges for the vibrating glass. The channel is two mirrored halves, whose backs are capped with hydrogen and face each other across a gap.", "check_against_measurements": {"summary": "Barriers for holes were compared with 18 photoemission values from three groups, mostly of simple oxides on GaN. A change of insulator within one group's values was 0.63 eV off, against 1.03 eV for predicting no change, but among the metal oxides alone it was hardly better than predicting no change. Barriers for electrons failed the same check (1.6 eV off, no better than no change), and oxynitrides, the interface's own dipole and the other properties are unchecked.", "properties": {"barrier for holes": {"bar": "missed, with an error in a change of 0.63 eV, where 0.5 was allowed and predicting no change gives 1.03", "least_change_taken_as_resolved": "0.65 eV"}}, "failed": {"barrier for electrons": "an error in a change of 1.63 eV, against a bar of 0.50 and 1.60 for predicting no change"}}, "known_limit": "Against 12 measured cases on GaN and SiC, ten of this method's conduction edges were within about 0.8 eV, as often high as low. MgO's was about 3 eV too low, and that of an oxide of Al and Ti 1.5 eV too high. So a change in the barrier for electrons between insulators was no better than predicting none.", "caveats": ["By our own rule, a cell is partly crystallised if its cations' strongest Bragg peak is over half a perfect crystal's. Glassy ones have 0.15 to 0.4 of it, and some lie between.", "The hybrid's gaps of these glasses can miss those of real films by about 2 eV either way. Silica's is 9.9 eV against a measured 8.9 (Afanas'ev and Stesmans, 2000), and MgO's barriers on GaN are 2.3 eV for holes and 0.1 for electrons, against a measured 1.2 and 2.8 (Supardan and colleagues, 2019)."], "quench_ps": 13.8, "partly_crystallised": false, "strongest_bragg_peak_of_the_cations": 0.317, "barriers_ev": {"electrons": 1.475, "holes": 1.793}, "r2scan_gap_at_one_k_point_ev": 2.65, "largest_force_left_ev_angstrom": 0.517, "structure_from_learned_potential": {"lattice_angstrom": [[9.228, 5.328, 0.0], [-9.228, 5.328, 0.0], [0.0, 0.0, 47.841]], "sites_fractional": [["Si", 0.9961, 0.4989, 0.574], ["Si", 0.1638, 0.8337, 0.5745], ["Si", 0.0003, 0.0153, 0.574], ["Si", 0.1758, 0.3384, 0.5725], ["Si", 0.3399, 0.6674, 0.5716], ["Si", 0.335, 0.1691, 0.5733], ["Si", 0.5006, 0.4988, 0.573], ["Si", 0.6702, 0.8338, 0.5718], ["Si", 0.5011, 0.9968, 0.573], ["Si", 0.6674, 0.337, 0.5723], ["Si", 0.8304, 0.6629, 0.5726], ["Si", 0.8329, 0.1713, 0.5701], ["C", 0.1673, 0.6678, 0.5617], ["C", 0.333, 0.9984, 0.5614], ["C", 0.1684, 0.1681, 0.5594], ["C", 0.3375, 0.5027, 0.5585], ["C", 0.5046, 0.8353, 0.5588], ["C", 0.5005, 0.3333, 0.5592], ["C", 0.667, 0.6669, 0.5597], ["C", 0.8331, 0.0029, 0.5592], ["C", 0.664, 0.1671, 0.5599], ["C", 0.8345, 0.5008, 0.5585], ["C", 0.9986, 0.8395, 0.5626], ["C", 0.0041, 0.3365, 0.5601], ["Si", 0.1663, 0.6668, 0.5209], ["Si", 0.333, 0.9995, 0.5208], ["Si", 0.1667, 0.1666, 0.5202], ["Si", 0.3341, 0.5002, 0.5198], ["Si", 0.501, 0.8337, 0.5198], ["Si", 0.5, 0.3335, 0.5201], ["Si", 0.6662, 0.6661, 0.5202], ["Si", 0.8336, 0.0002, 0.5198], ["Si", 0.6656, 0.1666, 0.5201], ["Si", 0.8334, 0.5, 0.5199], ["Si", 0.0001, 0.8351, 0.5211], ["Si", 0.0012, 0.3346, 0.5203], ["C", 0.1667, 0.5, 0.5071], ["C", 0.3333, 0.8333, 0.5071], ["C", 0.1667, 1.0, 0.5071], ["C", 0.3333, 0.3333, 0.5071], ["C", 0.5, 0.6667, 0.5071], ["C", 0.5, 0.1667, 0.5071], ["C", 0.6667, 0.5, 0.5071], ["C", 0.8333, 0.8333, 0.5071], ["C", 0.6667, 1.0, 0.5071], ["C", 0.8333, 0.3333, 0.5071], ["C", 0.0, 0.6667, 0.5071], ["C", 0.0, 0.1667, 0.5071], ["Si", 0.1667, 0.5, 0.4676], ["Si", 0.3333, 0.8333, 0.4676], ["Si", 0.1667, 1.0, 0.4676], ["Si", 0.3333, 0.3333, 0.4676], ["Si", 0.5, 0.6667, 0.4676], ["Si", 0.5, 0.1667, 0.4676], ["Si", 0.6667, 0.5, 0.4676], ["Si", 0.8333, 0.8333, 0.4676], ["Si", 0.6667, 1.0, 0.4676], ["Si", 0.8333, 0.3333, 0.4676], ["Si", 0.0, 0.6667, 0.4676], ["Si", 0.0, 0.1667, 0.4676], ["C", 0.1667, 0.6667, 0.4544], ["C", 0.3333, 0.0, 0.4544], ["C", 0.1667, 0.1667, 0.4544], ["C", 0.3333, 0.5, 0.4544], ["C", 0.5, 0.8333, 0.4544], ["C", 0.5, 0.3333, 0.4544], ["C", 0.6667, 0.6667, 0.4544], ["C", 0.8333, 0.0, 0.4544], ["C", 0.6667, 0.1667, 0.4544], ["C", 0.8333, 0.5, 0.4544], ["C", 0.0, 0.8333, 0.4544], ["C", 0.0, 0.3333, 0.4544], ["Si", 0.1667, 0.6667, 0.4149], ["Si", 0.3333, 0.0, 0.4149], ["Si", 0.1667, 0.1667, 0.4149], ["Si", 0.3333, 0.5, 0.4149], ["Si", 0.5, 0.8333, 0.4149], ["Si", 0.5, 0.3333, 0.4149], ["Si", 0.6667, 0.6667, 0.4149], ["Si", 0.8333, 0.0, 0.4149], ["Si", 0.6667, 0.1667, 0.4149], ["Si", 0.8333, 0.5, 0.4149], ["Si", 0.0, 0.8333, 0.4149], ["Si", 0.0, 0.3333, 0.4149], ["C", 1.0, 0.5, 0.4019], ["C", 0.1667, 0.8333, 0.4019], ["C", 0.0, 0.0, 0.4019], ["C", 0.1667, 0.3333, 0.4019], ["C", 0.3333, 0.6667, 0.4019], ["C", 0.3333, 0.1667, 0.4019], ["C", 0.5, 0.5, 0.4019], ["C", 0.6667, 0.8333, 0.4019], ["C", 0.5, 1.0, 0.4019], ["C", 0.6667, 0.3333, 0.4019], ["C", 0.8333, 0.6667, 0.4019], ["C", 0.8333, 0.1667, 0.4019], ["Si", 1.0, 0.5, 0.3623], ["Si", 0.1667, 0.8333, 0.3623], ["Si", 0.0, 0.0, 0.3623], ["Si", 0.1667, 0.3333, 0.3623], ["Si", 0.3333, 0.6667, 0.3623], ["Si", 0.3333, 0.1667, 0.3623], ["Si", 0.5, 0.5, 0.3623], ["Si", 0.6667, 0.8333, 0.3623], ["Si", 0.5, 1.0, 0.3623], ["Si", 0.6667, 0.3333, 0.3623], ["Si", 0.8333, 0.6667, 0.3623], ["Si", 0.8333, 0.1667, 0.3623], ["C", 0.1667, 0.6667, 0.3491], ["C", 0.3333, 0.0, 0.3491], ["C", 0.1667, 0.1667, 0.3491], ["C", 0.3333, 0.5, 0.3491], ["C", 0.5, 0.8333, 0.3491], ["C", 0.5, 0.3333, 0.3491], ["C", 0.6667, 0.6667, 0.3491], ["C", 0.8333, 0.0, 0.3491], ["C", 0.6667, 0.1667, 0.3491], ["C", 0.8333, 0.5, 0.3491], ["C", 0.0, 0.8333, 0.3491], ["C", 0.0, 0.3333, 0.3491], ["H", 0.1667, 0.6667, 0.3268], ["H", 0.3333, 0.0, 0.3268], ["H", 0.1667, 0.1667, 0.3268], ["H", 0.3333, 0.5, 0.3268], ["H", 0.5, 0.8333, 0.3268], ["H", 0.5, 0.3333, 0.3268], ["H", 0.6667, 0.6667, 0.3268], ["H", 0.8333, 0.0, 0.3268], ["H", 0.6667, 0.1667, 0.3268], ["H", 0.8333, 0.5, 0.3268], ["H", 0.0, 0.8333, 0.3268], ["H", 0.0, 0.3333, 0.3268], ["Si", 0.0033, 0.5051, 0.9995], ["Si", 0.1618, 0.83, 0.001], ["Si", 0.9966, 0.0061, 0.0023], ["Si", 0.1676, 0.3415, 0.9987], ["Si", 0.3377, 0.6672, 0.0023], ["Si", 0.3181, 0.1548, 0.9983], ["Si", 0.4976, 0.4966, 0.0011], ["Si", 0.6679, 0.8342, 0.0017], ["Si", 0.4961, 0.993, 0.9961], ["Si", 0.6642, 0.3391, 0.9988], ["Si", 0.8322, 0.6738, 0.0001], ["Si", 0.8346, 0.1695, 0.9984], ["C", 0.168, 0.6675, 0.0138], ["C", 0.3326, 0.9968, 0.0118], ["C", 0.1653, 0.1728, 0.0132], ["C", 0.3345, 0.4994, 0.0141], ["C", 0.5019, 0.8364, 0.0134], ["C", 0.4931, 0.3266, 0.012], ["C", 0.6631, 0.6644, 0.014], ["C", 0.8302, 0.0039, 0.0141], ["C", 0.6635, 0.1675, 0.0095], ["C", 0.8337, 0.5034, 0.0117], ["C", 0.9991, 0.8371, 0.0141], ["C", 0.9988, 0.3361, 0.0124], ["Si", 0.1666, 0.6668, 0.053], ["Si", 0.3339, 0.9996, 0.0519], ["Si", 0.1671, 0.1685, 0.0525], ["Si", 0.3335, 0.4993, 0.0531], ["Si", 0.5003, 0.8347, 0.0527], ["Si", 0.4982, 0.3314, 0.0522], ["Si", 0.6659, 0.6661, 0.0531], ["Si", 0.8329, 0.0013, 0.0531], ["Si", 0.6657, 0.1665, 0.0513], ["Si", 0.8335, 0.5004, 0.0521], ["Si", 0.9999, 0.8338, 0.053], ["Si", 0.9997, 0.3335, 0.0522], ["C", 0.1667, 0.5, 0.0657], ["C", 0.3333, 0.8333, 0.0657], ["C", 0.1667, 1.0, 0.0657], ["C", 0.3333, 0.3333, 0.0657], ["C", 0.5, 0.6667, 0.0657], ["C", 0.5, 0.1667, 0.0657], ["C", 0.6667, 0.5, 0.0657], ["C", 0.8333, 0.8333, 0.0657], ["C", 0.6667, 1.0, 0.0657], ["C", 0.8333, 0.3333, 0.0657], ["C", 0.0, 0.6667, 0.0657], ["C", 0.0, 0.1667, 0.0657], ["Si", 0.1667, 0.5, 0.1053], ["Si", 0.3333, 0.8333, 0.1053], ["Si", 0.1667, 1.0, 0.1053], ["Si", 0.3333, 0.3333, 0.1053], ["Si", 0.5, 0.6667, 0.1053], ["Si", 0.5, 0.1667, 0.1053], ["Si", 0.6667, 0.5, 0.1053], ["Si", 0.8333, 0.8333, 0.1053], ["Si", 0.6667, 1.0, 0.1053], ["Si", 0.8333, 0.3333, 0.1053], ["Si", 0.0, 0.6667, 0.1053], ["Si", 0.0, 0.1667, 0.1053], ["C", 0.1667, 0.6667, 0.1184], ["C", 0.3333, 0.0, 0.1184], ["C", 0.1667, 0.1667, 0.1184], ["C", 0.3333, 0.5, 0.1184], ["C", 0.5, 0.8333, 0.1184], ["C", 0.5, 0.3333, 0.1184], ["C", 0.6667, 0.6667, 0.1184], ["C", 0.8333, 0.0, 0.1184], ["C", 0.6667, 0.1667, 0.1184], ["C", 0.8333, 0.5, 0.1184], ["C", 0.0, 0.8333, 0.1184], ["C", 0.0, 0.3333, 0.1184], ["Si", 0.1667, 0.6667, 0.1579], ["Si", 0.3333, 0.0, 0.1579], ["Si", 0.1667, 0.1667, 0.1579], ["Si", 0.3333, 0.5, 0.1579], ["Si", 0.5, 0.8333, 0.1579], ["Si", 0.5, 0.3333, 0.1579], ["Si", 0.6667, 0.6667, 0.1579], ["Si", 0.8333, 0.0, 0.1579], ["Si", 0.6667, 0.1667, 0.1579], ["Si", 0.8333, 0.5, 0.1579], ["Si", 0.0, 0.8333, 0.1579], ["Si", 0.0, 0.3333, 0.1579], ["C", 1.0, 0.5, 0.1709], ["C", 0.1667, 0.8333, 0.1709], ["C", 0.0, 0.0, 0.1709], ["C", 0.1667, 0.3333, 0.1709], ["C", 0.3333, 0.6667, 0.1709], ["C", 0.3333, 0.1667, 0.1709], ["C", 0.5, 0.5, 0.1709], ["C", 0.6667, 0.8333, 0.1709], ["C", 0.5, 1.0, 0.1709], ["C", 0.6667, 0.3333, 0.1709], ["C", 0.8333, 0.6667, 0.1709], ["C", 0.8333, 0.1667, 0.1709], ["Si", 1.0, 0.5, 0.2105], ["Si", 0.1667, 0.8333, 0.2105], ["Si", 0.0, 0.0, 0.2105], ["Si", 0.1667, 0.3333, 0.2105], ["Si", 0.3333, 0.6667, 0.2105], ["Si", 0.3333, 0.1667, 0.2105], ["Si", 0.5, 0.5, 0.2105], ["Si", 0.6667, 0.8333, 0.2105], ["Si", 0.5, 1.0, 0.2105], ["Si", 0.6667, 0.3333, 0.2105], ["Si", 0.8333, 0.6667, 0.2105], ["Si", 0.8333, 0.1667, 0.2105], ["C", 0.1667, 0.6667, 0.2237], ["C", 0.3333, 0.0, 0.2237], ["C", 0.1667, 0.1667, 0.2237], ["C", 0.3333, 0.5, 0.2237], ["C", 0.5, 0.8333, 0.2237], ["C", 0.5, 0.3333, 0.2237], ["C", 0.6667, 0.6667, 0.2237], ["C", 0.8333, 0.0, 0.2237], ["C", 0.6667, 0.1667, 0.2237], ["C", 0.8333, 0.5, 0.2237], ["C", 0.0, 0.8333, 0.2237], ["C", 0.0, 0.3333, 0.2237], ["H", 0.1667, 0.6667, 0.2461], ["H", 0.3333, 0.0, 0.2461], ["H", 0.1667, 0.1667, 0.2461], ["H", 0.3333, 0.5, 0.2461], ["H", 0.5, 0.8333, 0.2461], ["H", 0.5, 0.3333, 0.2461], ["H", 0.6667, 0.6667, 0.2461], ["H", 0.8333, 0.0, 0.2461], ["H", 0.6667, 0.1667, 0.2461], ["H", 0.8333, 0.5, 0.2461], ["H", 0.0, 0.8333, 0.2461], ["H", 0.0, 0.3333, 0.2461], ["O", 0.2168, 0.0605, 0.8642], ["O", 0.5887, 0.7866, 0.9179], ["O", 0.2749, 0.8089, 0.7005], ["Ta", 0.3497, 0.3345, 0.6319], ["O", 0.3506, 0.1984, 0.8206], ["O", 0.8167, 0.6375, 0.606], ["O", 0.9927, 0.6618, 0.6496], ["O", 0.9927, 0.0154, 0.9686], ["O", 0.1906, 0.2053, 0.656], ["O", 0.4246, 0.4156, 0.7493], ["O", 0.4416, 0.8397, 0.8713], ["Ta", 0.8169, 0.4969, 0.6311], ["O", 0.243, 0.7171, 0.6429], ["O", 0.0109, 0.6631, 0.7227], ["Ta", 0.2075, 0.8003, 0.7917], ["O", 0.0502, 0.263, 0.8703], ["P", 0.332, 0.9498, 0.6833], ["P", 0.4287, 0.8859, 0.843], ["O", 0.3349, 0.1785, 0.6069], ["O", 0.0008, 0.7121, 0.7864], ["O", 0.9962, 0.269, 0.6443], ["O", 0.2997, 0.3676, 0.7036], ["P", 0.6931, 0.1013, 0.8117], ["O", 0.6787, 0.2211, 0.8277], ["O", 0.7254, 0.6065, 0.7496], ["Ta", 0.4477, 0.8216, 0.634], ["O", 0.2017, 0.3409, 0.6054], ["O", 0.2993, 0.7348, 0.9241], ["O", 0.5018, 0.9332, 0.74], ["Ta", 0.7259, 0.7543, 0.937], ["O", 0.0333, 0.5283, 0.9654], ["O", 0.3057, 0.7689, 0.8237], ["Ta", 0.1741, 0.6235, 0.7199], ["O", 0.8439, 0.1715, 0.9644], ["O", 0.6603, 0.3707, 0.964], ["Ta", 0.1587, 0.3451, 0.6742], ["O", 0.4881, 0.272, 0.8691], ["O", 0.8321, 0.1098, 0.8112], ["O", 0.6227, 0.0983, 0.7823], ["Ta", 0.0969, 0.9473, 0.9463], ["O", 0.8738, 0.3407, 0.924], ["P", 0.5752, 0.4229, 0.9452], ["O", 0.6802, 0.8387, 0.6068], ["O", 0.9098, 0.8658, 0.9234], ["O", 0.8752, 0.1675, 0.7506], ["O", 0.1507, 0.8327, 0.6099], ["O", 0.3218, 0.4778, 0.6523], ["P", 0.7363, 0.85, 0.6384], ["O", 0.6182, 0.3996, 0.7057], ["O", 0.3759, 0.6819, 0.6049], ["O", 0.9809, 0.1772, 0.9213], ["O", 0.8291, 0.1739, 0.6047], ["O", 0.228, 0.2426, 0.904], ["P", 0.6284, 0.3993, 0.6743], ["O", 0.6798, 0.836, 0.9681], ["O", 0.4709, 0.2961, 0.9281], ["Ta", 0.4883, 0.9069, 0.9225], ["O", 0.5693, 0.3683, 0.7899], ["O", 0.7312, 0.3452, 0.6619], ["O", 0.3204, 0.5692, 0.7331], ["O", 0.6798, 0.3488, 0.6062], ["O", 0.4499, 0.9495, 0.6636], ["Ta", 0.8946, 0.6058, 0.7545], ["P", 0.9986, 0.2766, 0.7354], ["P", 0.2706, 0.0541, 0.8354], ["O", 0.5714, 0.9464, 0.8255], ["O", 0.9718, 0.4941, 0.6077], ["O", 0.6908, 0.5064, 0.8391], ["O", 0.346, 0.657, 0.9688], ["O", 0.7874, 0.4085, 0.7571], ["O", 0.157, 0.3073, 0.7481], ["O", 0.2717, 0.1125, 0.9655], ["P", 0.1395, 0.7772, 0.6405], ["O", 0.1743, 0.4377, 0.9109], ["P", 0.3032, 0.4179, 0.7336], ["O", 0.4803, 0.3185, 0.6591], ["P", 0.5014, 0.039, 0.759], ["O", 0.5865, 0.7834, 0.6532], ["O", 0.4498, 0.0446, 0.9059], ["Ta", 0.5745, 0.3282, 0.8306], ["O", 0.5017, 0.4844, 0.9657], ["O", 0.8251, 0.6933, 0.9669], ["O", 0.5003, 0.972, 0.6076], ["O", 0.1949, 0.9839, 0.9139], ["P", 0.9174, 0.1396, 0.6259], ["P", 0.1052, 0.2781, 0.8985], ["O", 0.9874, 0.064, 0.6086], ["O", 0.4957, 0.485, 0.6066], ["Ta", 0.357, 0.1616, 0.8969], ["O", 0.1623, 0.9301, 0.8175], ["O", 0.514, 0.1789, 0.7465], ["O", 0.8476, 0.8161, 0.6452], ["O", 0.2114, 0.6971, 0.7619], ["O", 0.356, 0.9785, 0.7774], ["O", 0.365, 0.0821, 0.6976], ["O", 0.0122, 0.2447, 0.704], ["O", 0.3985, 0.016, 0.8422], ["O", 0.7059, 0.0634, 0.9212], ["O", 0.4895, 0.9662, 0.9616], ["Ta", 0.5906, 0.383, 0.7519], ["Ta", 0.1898, 0.5462, 0.9435], ["O", 0.1395, 0.821, 0.9666], ["O", 0.797, 0.0199, 0.6448], ["O", 0.663, 0.5508, 0.9256], ["O", 0.7057, 0.549, 0.6589], ["O", 0.1762, 0.3784, 0.9654], ["P", 0.8456, 0.1952, 0.9314], ["O", 0.1491, 0.5214, 0.687], ["O", 0.1996, 0.9109, 0.6602], ["O", 0.0269, 0.4352, 0.7363]]}, "structure_after_r2scan": {"lattice_angstrom": [[9.228, 5.328, 0.0], [-9.228, 5.328, 0.0], [0.0, 0.0, 47.841]], "sites_fractional": [["Si", 0.9982, 0.4985, 0.5734], ["Si", 0.1655, 0.8328, 0.5748], ["Si", 0.0014, 0.0138, 0.5742], ["Si", 0.1762, 0.337, 0.5728], ["Si", 0.3398, 0.6669, 0.5715], ["Si", 0.3356, 0.1681, 0.573], ["Si", 0.5012, 0.4983, 0.573], ["Si", 0.6703, 0.8335, 0.572], ["Si", 0.5023, 0.9971, 0.5725], ["Si", 0.6682, 0.3364, 0.5718], ["Si", 0.8313, 0.6624, 0.5727], ["Si", 0.8351, 0.1711, 0.571], ["C", 0.1681, 0.6677, 0.5614], ["C", 0.3335, 0.9978, 0.5613], ["C", 0.1686, 0.1671, 0.5594], ["C", 0.3374, 0.5019, 0.5587], ["C", 0.505, 0.8346, 0.5587], ["C", 0.501, 0.3328, 0.559], ["C", 0.6679, 0.6669, 0.5599], ["C", 0.8339, 0.0025, 0.5596], ["C", 0.6664, 0.167, 0.5599], ["C", 0.8358, 0.5009, 0.5583], ["C", 0.0001, 0.8388, 0.5629], ["C", 0.0049, 0.3355, 0.5601], ["Si", 0.1666, 0.6668, 0.5208], ["Si", 0.333, 0.9993, 0.5208], ["Si", 0.1667, 0.1664, 0.5203], ["Si", 0.3341, 0.5, 0.5199], ["Si", 0.5011, 0.8335, 0.5198], ["Si", 0.5, 0.3333, 0.5201], ["Si", 0.6662, 0.6661, 0.5203], ["Si", 0.8337, 0.0002, 0.52], ["Si", 0.6662, 0.1666, 0.5201], ["Si", 0.8336, 0.5, 0.5198], ["Si", 0.0003, 0.835, 0.5212], ["Si", 0.0014, 0.3342, 0.5204], ["C", 0.1667, 0.5, 0.5071], ["C", 0.3333, 0.8333, 0.5071], ["C", 0.1667, 1.0, 0.5071], ["C", 0.3333, 0.3333, 0.5071], ["C", 0.5, 0.6667, 0.5071], ["C", 0.5, 0.1667, 0.5071], ["C", 0.6667, 0.5, 0.5071], ["C", 0.8333, 0.8333, 0.5071], ["C", 0.6667, 1.0, 0.5071], ["C", 0.8333, 0.3333, 0.5071], ["C", 0.0, 0.6667, 0.5071], ["C", 0.0, 0.1667, 0.5071], ["Si", 0.1667, 0.5, 0.4676], ["Si", 0.3333, 0.8333, 0.4676], ["Si", 0.1667, 1.0, 0.4676], ["Si", 0.3333, 0.3333, 0.4676], ["Si", 0.5, 0.6667, 0.4676], ["Si", 0.5, 0.1667, 0.4676], ["Si", 0.6667, 0.5, 0.4676], ["Si", 0.8333, 0.8333, 0.4676], ["Si", 0.6667, 1.0, 0.4676], ["Si", 0.8333, 0.3333, 0.4676], ["Si", 0.0, 0.6667, 0.4676], ["Si", 0.0, 0.1667, 0.4676], ["C", 0.1667, 0.6667, 0.4544], ["C", 0.3333, 0.0, 0.4544], ["C", 0.1667, 0.1667, 0.4544], ["C", 0.3333, 0.5, 0.4544], ["C", 0.5, 0.8333, 0.4544], ["C", 0.5, 0.3333, 0.4544], ["C", 0.6667, 0.6667, 0.4544], ["C", 0.8333, 0.0, 0.4544], ["C", 0.6667, 0.1667, 0.4544], ["C", 0.8333, 0.5, 0.4544], ["C", 0.0, 0.8333, 0.4544], ["C", 0.0, 0.3333, 0.4544], ["Si", 0.1667, 0.6667, 0.4149], ["Si", 0.3333, 0.0, 0.4149], ["Si", 0.1667, 0.1667, 0.4149], ["Si", 0.3333, 0.5, 0.4149], ["Si", 0.5, 0.8333, 0.4149], ["Si", 0.5, 0.3333, 0.4149], ["Si", 0.6667, 0.6667, 0.4149], ["Si", 0.8333, 0.0, 0.4149], ["Si", 0.6667, 0.1667, 0.4149], ["Si", 0.8333, 0.5, 0.4149], ["Si", 0.0, 0.8333, 0.4149], ["Si", 0.0, 0.3333, 0.4149], ["C", 1.0, 0.5, 0.4019], ["C", 0.1667, 0.8333, 0.4019], ["C", 0.0, 0.0, 0.4019], ["C", 0.1667, 0.3333, 0.4019], ["C", 0.3333, 0.6667, 0.4019], ["C", 0.3333, 0.1667, 0.4019], ["C", 0.5, 0.5, 0.4019], ["C", 0.6667, 0.8333, 0.4019], ["C", 0.5, 1.0, 0.4019], ["C", 0.6667, 0.3333, 0.4019], ["C", 0.8333, 0.6667, 0.4019], ["C", 0.8333, 0.1667, 0.4019], ["Si", 1.0, 0.5, 0.3623], ["Si", 0.1667, 0.8333, 0.3623], ["Si", 0.0, 0.0, 0.3623], ["Si", 0.1667, 0.3333, 0.3623], ["Si", 0.3333, 0.6667, 0.3623], ["Si", 0.3333, 0.1667, 0.3623], ["Si", 0.5, 0.5, 0.3623], ["Si", 0.6667, 0.8333, 0.3623], ["Si", 0.5, 1.0, 0.3623], ["Si", 0.6667, 0.3333, 0.3623], ["Si", 0.8333, 0.6667, 0.3623], ["Si", 0.8333, 0.1667, 0.3623], ["C", 0.1667, 0.6667, 0.3491], ["C", 0.3333, 0.0, 0.3491], ["C", 0.1667, 0.1667, 0.3491], ["C", 0.3333, 0.5, 0.3491], ["C", 0.5, 0.8333, 0.3491], ["C", 0.5, 0.3333, 0.3491], ["C", 0.6667, 0.6667, 0.3491], ["C", 0.8333, 0.0, 0.3491], ["C", 0.6667, 0.1667, 0.3491], ["C", 0.8333, 0.5, 0.3491], ["C", 0.0, 0.8333, 0.3491], ["C", 0.0, 0.3333, 0.3491], ["H", 0.1667, 0.6667, 0.3268], ["H", 0.3333, 0.0, 0.3268], ["H", 0.1667, 0.1667, 0.3268], ["H", 0.3333, 0.5, 0.3268], ["H", 0.5, 0.8333, 0.3268], ["H", 0.5, 0.3333, 0.3268], ["H", 0.6667, 0.6667, 0.3268], ["H", 0.8333, 0.0, 0.3268], ["H", 0.6667, 0.1667, 0.3268], ["H", 0.8333, 0.5, 0.3268], ["H", 0.0, 0.8333, 0.3268], ["H", 0.0, 0.3333, 0.3268], ["Si", 0.0026, 0.5053, 0.0005], ["Si", 0.1621, 0.8302, 0.0011], ["Si", 0.9968, 0.0038, 0.0024], ["Si", 0.1656, 0.3391, 0.9996], ["Si", 0.3341, 0.6648, 0.0017], ["Si", 0.3208, 0.157, 0.999], ["Si", 0.4969, 0.4949, 0.001], ["Si", 0.668, 0.8324, 0.0016], ["Si", 0.4974, 0.9913, 0.9956], ["Si", 0.6645, 0.3377, 0.9987], ["Si", 0.8309, 0.6708, 0.0006], ["Si", 0.8375, 0.169, 0.9984], ["C", 0.168, 0.6684, 0.0143], ["C", 0.3339, 0.9969, 0.0117], ["C", 0.1651, 0.1714, 0.0135], ["C", 0.3342, 0.4984, 0.0138], ["C", 0.5007, 0.8335, 0.0128], ["C", 0.4943, 0.3266, 0.0122], ["C", 0.6621, 0.6626, 0.0141], ["C", 0.8306, 0.0026, 0.0141], ["C", 0.665, 0.1666, 0.0088], ["C", 0.8323, 0.5016, 0.0122], ["C", 0.9984, 0.835, 0.0142], ["C", 0.9983, 0.3355, 0.013], ["Si", 0.167, 0.6672, 0.053], ["Si", 0.3341, 0.9993, 0.0518], ["Si", 0.1668, 0.1683, 0.0526], ["Si", 0.3336, 0.4993, 0.0529], ["Si", 0.4999, 0.8339, 0.0524], ["Si", 0.4985, 0.3314, 0.0522], ["Si", 0.6654, 0.6656, 0.053], ["Si", 0.8329, 0.001, 0.053], ["Si", 0.6659, 0.1663, 0.0511], ["Si", 0.8331, 0.5001, 0.0522], ["Si", 0.9996, 0.8333, 0.053], ["Si", 0.9996, 0.3333, 0.0524], ["C", 0.1667, 0.5, 0.0657], ["C", 0.3333, 0.8333, 0.0657], ["C", 0.1667, 1.0, 0.0657], ["C", 0.3333, 0.3333, 0.0657], ["C", 0.5, 0.6667, 0.0657], ["C", 0.5, 0.1667, 0.0657], ["C", 0.6667, 0.5, 0.0657], ["C", 0.8333, 0.8333, 0.0657], ["C", 0.6667, 1.0, 0.0657], ["C", 0.8333, 0.3333, 0.0657], ["C", 0.0, 0.6667, 0.0657], ["C", 0.0, 0.1667, 0.0657], ["Si", 0.1667, 0.5, 0.1053], ["Si", 0.3333, 0.8333, 0.1053], ["Si", 0.1667, 1.0, 0.1053], ["Si", 0.3333, 0.3333, 0.1053], ["Si", 0.5, 0.6667, 0.1053], ["Si", 0.5, 0.1667, 0.1053], ["Si", 0.6667, 0.5, 0.1053], ["Si", 0.8333, 0.8333, 0.1053], ["Si", 0.6667, 1.0, 0.1053], ["Si", 0.8333, 0.3333, 0.1053], ["Si", 0.0, 0.6667, 0.1053], ["Si", 0.0, 0.1667, 0.1053], ["C", 0.1667, 0.6667, 0.1184], ["C", 0.3333, 0.0, 0.1184], ["C", 0.1667, 0.1667, 0.1184], ["C", 0.3333, 0.5, 0.1184], ["C", 0.5, 0.8333, 0.1184], ["C", 0.5, 0.3333, 0.1184], ["C", 0.6667, 0.6667, 0.1184], ["C", 0.8333, 0.0, 0.1184], ["C", 0.6667, 0.1667, 0.1184], ["C", 0.8333, 0.5, 0.1184], ["C", 0.0, 0.8333, 0.1184], ["C", 0.0, 0.3333, 0.1184], ["Si", 0.1667, 0.6667, 0.1579], ["Si", 0.3333, 0.0, 0.1579], ["Si", 0.1667, 0.1667, 0.1579], ["Si", 0.3333, 0.5, 0.1579], ["Si", 0.5, 0.8333, 0.1579], ["Si", 0.5, 0.3333, 0.1579], ["Si", 0.6667, 0.6667, 0.1579], ["Si", 0.8333, 0.0, 0.1579], ["Si", 0.6667, 0.1667, 0.1579], ["Si", 0.8333, 0.5, 0.1579], ["Si", 0.0, 0.8333, 0.1579], ["Si", 0.0, 0.3333, 0.1579], ["C", 1.0, 0.5, 0.1709], ["C", 0.1667, 0.8333, 0.1709], ["C", 0.0, 0.0, 0.1709], ["C", 0.1667, 0.3333, 0.1709], ["C", 0.3333, 0.6667, 0.1709], ["C", 0.3333, 0.1667, 0.1709], ["C", 0.5, 0.5, 0.1709], ["C", 0.6667, 0.8333, 0.1709], ["C", 0.5, 1.0, 0.1709], ["C", 0.6667, 0.3333, 0.1709], ["C", 0.8333, 0.6667, 0.1709], ["C", 0.8333, 0.1667, 0.1709], ["Si", 1.0, 0.5, 0.2105], ["Si", 0.1667, 0.8333, 0.2105], ["Si", 0.0, 0.0, 0.2105], ["Si", 0.1667, 0.3333, 0.2105], ["Si", 0.3333, 0.6667, 0.2105], ["Si", 0.3333, 0.1667, 0.2105], ["Si", 0.5, 0.5, 0.2105], ["Si", 0.6667, 0.8333, 0.2105], ["Si", 0.5, 1.0, 0.2105], ["Si", 0.6667, 0.3333, 0.2105], ["Si", 0.8333, 0.6667, 0.2105], ["Si", 0.8333, 0.1667, 0.2105], ["C", 0.1667, 0.6667, 0.2237], ["C", 0.3333, 0.0, 0.2237], ["C", 0.1667, 0.1667, 0.2237], ["C", 0.3333, 0.5, 0.2237], ["C", 0.5, 0.8333, 0.2237], ["C", 0.5, 0.3333, 0.2237], ["C", 0.6667, 0.6667, 0.2237], ["C", 0.8333, 0.0, 0.2237], ["C", 0.6667, 0.1667, 0.2237], ["C", 0.8333, 0.5, 0.2237], ["C", 0.0, 0.8333, 0.2237], ["C", 0.0, 0.3333, 0.2237], ["H", 0.1667, 0.6667, 0.2461], ["H", 0.3333, 0.0, 0.2461], ["H", 0.1667, 0.1667, 0.2461], ["H", 0.3333, 0.5, 0.2461], ["H", 0.5, 0.8333, 0.2461], ["H", 0.5, 0.3333, 0.2461], ["H", 0.6667, 0.6667, 0.2461], ["H", 0.8333, 0.0, 0.2461], ["H", 0.6667, 0.1667, 0.2461], ["H", 0.8333, 0.5, 0.2461], ["H", 0.0, 0.8333, 0.2461], ["H", 0.0, 0.3333, 0.2461], ["O", 0.2321, 0.0379, 0.8627], ["O", 0.6043, 0.7989, 0.9187], ["O", 0.3075, 0.8218, 0.6996], ["Ta", 0.3522, 0.3308, 0.6316], ["O", 0.3629, 0.1667, 0.8178], ["O", 0.819, 0.6359, 0.6061], ["O", 0.9989, 0.6566, 0.6497], ["O", 0.995, 0.0115, 0.9688], ["O", 0.202, 0.2069, 0.6576], ["O", 0.4729, 0.3987, 0.7456], ["O", 0.4703, 0.8388, 0.875], ["Ta", 0.823, 0.4937, 0.6301], ["O", 0.252, 0.7161, 0.6441], ["O", 0.0806, 0.6659, 0.7298], ["Ta", 0.2239, 0.7543, 0.7975], ["O", 0.058, 0.2799, 0.8708], ["P", 0.3439, 0.9563, 0.6819], ["P", 0.4541, 0.871, 0.8458], ["O", 0.3358, 0.1752, 0.6067], ["O", 0.0212, 0.6227, 0.7915], ["O", 0.0049, 0.2649, 0.6466], ["O", 0.3281, 0.3667, 0.7024], ["P", 0.7103, 0.0681, 0.8104], ["O", 0.6978, 0.1951, 0.8234], ["O", 0.7848, 0.5531, 0.7497], ["Ta", 0.4546, 0.8244, 0.6331], ["O", 0.2014, 0.3361, 0.6057], ["O", 0.3027, 0.7318, 0.9233], ["O", 0.4748, 0.8666, 0.7411], ["Ta", 0.7368, 0.7537, 0.9374], ["O", 0.0299, 0.5311, 0.967], ["O", 0.3303, 0.7399, 0.8293], ["Ta", 0.2612, 0.6623, 0.7254], ["O", 0.8616, 0.1725, 0.9645], ["O", 0.6595, 0.3681, 0.9638], ["Ta", 0.1775, 0.3513, 0.6765], ["O", 0.5062, 0.2572, 0.866], ["O", 0.8495, 0.0772, 0.8109], ["O", 0.6333, 0.0387, 0.7805], ["Ta", 0.1115, 0.9596, 0.9462], ["O", 0.9498, 0.3653, 0.9274], ["P", 0.5733, 0.4187, 0.9449], ["O", 0.6778, 0.8399, 0.6074], ["O", 0.9205, 0.863, 0.9239], ["O", 0.9369, 0.1662, 0.7565], ["O", 0.1571, 0.8292, 0.6104], ["O", 0.3279, 0.4781, 0.6516], ["P", 0.7375, 0.8485, 0.6388], ["O", 0.632, 0.3665, 0.7038], ["O", 0.3742, 0.681, 0.6048], ["O", 0.009, 0.1749, 0.921], ["O", 0.8387, 0.1768, 0.6058], ["O", 0.245, 0.2406, 0.8976], ["P", 0.6366, 0.3819, 0.6725], ["O", 0.684, 0.8326, 0.9681], ["O", 0.4752, 0.2928, 0.9267], ["Ta", 0.4862, 0.8938, 0.9221], ["O", 0.5909, 0.3238, 0.7861], ["O", 0.7366, 0.33, 0.6584], ["O", 0.384, 0.5716, 0.735], ["O", 0.6817, 0.3474, 0.6056], ["O", 0.4596, 0.9628, 0.6608], ["Ta", 0.9463, 0.5338, 0.7559], ["P", 0.0495, 0.2829, 0.7405], ["P", 0.286, 0.0276, 0.8343], ["O", 0.594, 0.9237, 0.828], ["O", 0.9776, 0.4927, 0.6072], ["O", 0.7011, 0.4791, 0.8331], ["O", 0.3284, 0.6472, 0.9682], ["O", 0.804, 0.3339, 0.7515], ["O", 0.2103, 0.3108, 0.7492], ["O", 0.2795, 0.1222, 0.9658], ["P", 0.146, 0.7729, 0.641], ["O", 0.2105, 0.4388, 0.9116], ["P", 0.3538, 0.4158, 0.733], ["O", 0.4885, 0.3129, 0.6575], ["P", 0.4994, 0.9878, 0.7601], ["O", 0.5885, 0.7851, 0.6539], ["O", 0.4601, 0.0408, 0.9047], ["Ta", 0.5887, 0.2979, 0.8271], ["O", 0.4961, 0.4753, 0.9654], ["O", 0.8196, 0.6838, 0.9673], ["O", 0.5038, 0.9737, 0.6068], ["O", 0.2091, 0.9911, 0.914], ["P", 0.9256, 0.14, 0.6269], ["P", 0.1271, 0.284, 0.8972], ["O", 0.9906, 0.0606, 0.6092], ["O", 0.4975, 0.4844, 0.6067], ["Ta", 0.3737, 0.1563, 0.8944], ["O", 0.1763, 0.8937, 0.8182], ["O", 0.5244, 0.1259, 0.7454], ["O", 0.8432, 0.8069, 0.6454], ["O", 0.2649, 0.6701, 0.7689], ["O", 0.3679, 0.94, 0.7807], ["O", 0.3719, 0.0871, 0.6963], ["O", 0.043, 0.2595, 0.7082], ["O", 0.4198, 0.997, 0.8416], ["O", 0.737, 0.0992, 0.9193], ["O", 0.4941, 0.9624, 0.9612], ["Ta", 0.6282, 0.3433, 0.7484], ["Ta", 0.1721, 0.5254, 0.9431], ["O", 0.1425, 0.8266, 0.9665], ["O", 0.8037, 0.0182, 0.6455], ["O", 0.662, 0.5482, 0.9255], ["O", 0.7161, 0.5386, 0.6603], ["O", 0.1677, 0.3704, 0.9658], ["P", 0.8802, 0.2033, 0.9317], ["O", 0.2065, 0.5385, 0.6945], ["O", 0.202, 0.9056, 0.6609], ["O", 0.0773, 0.4423, 0.7447]]}, "definitions": "The barrier for holes is the channel's valence edge less the insulator's, and that for electrons is the insulator's conduction edge less the channel's. By our own rule, the glass's valence edge passes over one filled level for every 20 anions, which in oxides usually puts it 0.2 to 0.7 eV under the highest, and with nitrogen can put it further. Its conduction edge passes over up to as many empty levels that are spread over fewer than ten atoms.", "run_times": ["r²SCAN and HSE06 on the channel's crystal (8 atoms): 8 s on 16 vCPUs (Intel Xeon).", "melt, quench and vibrations of the glass with PET-MAD, 6 runs (105 atoms): 805 to 1,474 s each on 4 vCPUs (AMD EPYC, Intel Xeon).", "r²SCAN relaxation of the glass in the DFT code, 6 runs (105 atoms): 225 to 546 s each on 16 vCPUs (AMD EPYC, Intel Xeon).", "levels of the glass in the DFT code, once with HSE06 and twice with dielectric-dependent PBE0, 6 runs (105 atoms): 241 to 330 s each on 16 vCPUs (AMD EPYC).", "melt and quench of the insulator on the channel with PET-MAD, 10 runs (278 atoms): 673 to 1,725 s each on 16 vCPUs (AMD EPYC, Intel Xeon).", "r²SCAN relaxation of the stack in the DFT code, 10 runs (374 atoms): 181 to 528 s each on 16 vCPUs (AMD EPYC, Intel Xeon)."]}